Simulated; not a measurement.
{"series": "Core levels after adsorption of ammonia and the methylamines on hydroxylated monoclinic HfO₂(-111), with 2.3 terminal OH and 2.3 bridging OH per nm²", "what_changes": "the number of methyl groups", "about": "These values are gathered from the members' own records, and the series may have further members that aren't given here. A pair of members is compared in the methods that have both. The methods disagree on it if two put it in opposite orders, each by more than any stated margin, and it's otherwise too close to tell if one is within that margin. Signs are counted likewise. A percentage is null where the mean size is within the margin. Agreement between methods doesn't show that they're right.", "quantities": [{"quantity": "N 1s binding energy from the clean face's vacuum level, in eV", "methods_and_checks": ["Plane-wave PAW DFT in VASP 6.6.1, as the difference of total energies with and without a core hole, corrected on a surface for the hole's periodic images. Each functional takes the same structure, which r²SCAN+rVV10 in our DFT code relaxed, mostly from a learned potential's proposal. Each element's binding energies are tied to one measured line, so the functionals' agreement on their size shows little, and it's their changes between members that test them. The runs have a frozen core, and on our test molecules r²SCAN's 2p shifts of Al, Si, P and S were on average 6 to 7% larger than all-electron PySCF's, by up to 0.6 eV, and some metals' were off by as large a share or more. A small shift whose initial- and final-state parts nearly cancel can be off by a larger one. A member with unlike atoms of an element gives the sort that its note names. Unless the quantity names an element, that atom can be of another element from one member to the next, as the one that binds comes first. Outside metals each face has its own zero, its vacuum level, so a change of binding energy between faces includes that of their potentials, and spectra wouldn't show it as it stands. Members can differ in their site and coverage, and their own records have the known errors."], "members": [{"member": "NH3", "note": "1s of N in NH3, bonded to 3 H, and to Hf of the surface; its sort is unchecked against measurements", "r²SCAN": 405.07, "HSE06": 405.12, "PBEsol": 404.99}, {"member": "MeNH2", "note": "1s of N in MeNH2, bonded to 2 H and C, and to Hf of the surface; its sort is unchecked against measurements", "r²SCAN": 404.71, "HSE06": 404.76, "PBEsol": 404.69}, {"member": "HNMe2", "note": "1s of N in HNMe2, bonded to H and 2 C, and to Hf of the surface; its sort is unchecked against measurements", "r²SCAN": 404.56, "HSE06": 404.65, "PBEsol": 404.62}, {"member": "NMe3", "note": "1s of N in NMe3, bonded to 3 C, and to Hf of the surface; its sort is unchecked against measurements", "r²SCAN": 404.82, "HSE06": 404.89, "PBEsol": 404.93}], "agreement": {"margin": 0.1, "all methods": {"on_each_member's_sign": {"agree": 4, "disagree": 0}, "on_each_pair's_order": {"agree": 4, "disagree": 0, "too_close_to_tell": 2}}, "HSE06 against r²SCAN": {"on_each_member's_sign": {"agree": 4, "disagree": 0}, "on_each_pair's_order": {"agree": 6, "disagree": 0}, "mean_difference": 0.065, "mean_absolute_difference_as_percent_of_the_mean_size": 0.0, "mean_absolute_difference_in_changes_between_members_as_percent_of_their_mean_size": 8.5}, "PBEsol against r²SCAN": {"on_each_member's_sign": {"agree": 4, "disagree": 0}, "on_each_pair's_order": {"agree": 4, "disagree": 0, "too_close_to_tell": 2}, "mean_difference": 0.0175, "mean_absolute_difference_as_percent_of_the_mean_size": 0.0, "mean_absolute_difference_in_changes_between_members_as_percent_of_their_mean_size": 39.6}}}, {"quantity": "shift of the named atom's line from the free molecule's, in eV", "methods_and_checks": ["Plane-wave PAW DFT in VASP 6.6.1, as the difference of total energies with and without a core hole, corrected on a surface for the hole's periodic images. Each functional takes the same structure, which r²SCAN+rVV10 in our DFT code relaxed, mostly from a learned potential's proposal. Each element's binding energies are tied to one measured line, so the functionals' agreement on their size shows little, and it's their changes between members that test them. The runs have a frozen core, and on our test molecules r²SCAN's 2p shifts of Al, Si, P and S were on average 6 to 7% larger than all-electron PySCF's, by up to 0.6 eV, and some metals' were off by as large a share or more. A small shift whose initial- and final-state parts nearly cancel can be off by a larger one. A member with unlike atoms of an element gives the sort that its note names. Unless the quantity names an element, that atom can be of another element from one member to the next, as the one that binds comes first. Outside metals each face has its own zero, its vacuum level, so a change of binding energy between faces includes that of their potentials, and spectra wouldn't show it as it stands. Members can differ in their site and coverage, and their own records have the known errors."], "members": [{"member": "NH3", "note": "1s of N in NH3, bonded to 3 H, and to Hf of the surface; counted from free NH3's N bonded to 3 H; its sort is unchecked against measurements", "r²SCAN": -0.45, "HSE06": -0.4, "PBEsol": -0.53}, {"member": "MeNH2", "note": "1s of N in MeNH2, bonded to 2 H and C, and to Hf of the surface; counted from free MeNH2's N bonded to 2 H and C; its sort is unchecked against measurements", "r²SCAN": -0.39, "HSE06": -0.35, "PBEsol": -0.45}, {"member": "HNMe2", "note": "1s of N in HNMe2, bonded to H and 2 C, and to Hf of the surface; counted from free HNMe2's N bonded to H and 2 C; its sort is unchecked against measurements", "r²SCAN": -0.3, "HSE06": -0.22, "PBEsol": -0.35}, {"member": "NMe3", "note": "1s of N in NMe3, bonded to 3 C, and to Hf of the surface; counted from free NMe3's N bonded to 3 C; its sort is unchecked against measurements", "r²SCAN": 0.07, "HSE06": 0.1, "PBEsol": 0.01}], "agreement": {"margin": 0.1, "all methods": {"on_each_member's_sign": {"agree": 3, "disagree": 0, "too_close_to_tell": 1}, "on_each_pair's_order": {"agree": 4, "disagree": 0, "too_close_to_tell": 2}}, "HSE06 against r²SCAN": {"on_each_member's_sign": {"agree": 3, "disagree": 0, "too_close_to_tell": 1}, "on_each_pair's_order": {"agree": 4, "disagree": 0, "too_close_to_tell": 2}, "mean_difference": 0.05, "mean_absolute_difference_as_percent_of_the_mean_size": 16.5, "mean_absolute_difference_in_changes_between_members_as_percent_of_their_mean_size": 9.7}, "PBEsol against r²SCAN": {"on_each_member's_sign": {"agree": 3, "disagree": 0, "too_close_to_tell": 1}, "on_each_pair's_order": {"agree": 4, "disagree": 0, "too_close_to_tell": 2}, "mean_difference": -0.0625, "mean_absolute_difference_as_percent_of_the_mean_size": 20.7, "mean_absolute_difference_in_changes_between_members_as_percent_of_their_mean_size": 5.5}}}, {"quantity": "shift from the substrate's own line, of a surface atom that the species has changed, in eV", "methods_and_checks": ["Plane-wave PAW DFT in VASP 6.6.1, as the difference of total energies with and without a core hole, corrected on a surface for the hole's periodic images. Each functional takes the same structure, which r²SCAN+rVV10 in our DFT code relaxed, mostly from a learned potential's proposal. Each element's binding energies are tied to one measured line, so the functionals' agreement on their size shows little, and it's their changes between members that test them. The runs have a frozen core, and on our test molecules r²SCAN's 2p shifts of Al, Si, P and S were on average 6 to 7% larger than all-electron PySCF's, by up to 0.6 eV, and some metals' were off by as large a share or more. A small shift whose initial- and final-state parts nearly cancel can be off by a larger one. A member with unlike atoms of an element gives the sort that its note names. Unless the quantity names an element, that atom can be of another element from one member to the next, as the one that binds comes first. Outside metals each face has its own zero, its vacuum level, so a change of binding energy between faces includes that of their potentials, and spectra wouldn't show it as it stands. Members can differ in their site and coverage, and their own records have the known errors."], "members": [{"member": "NH3", "note": "4f7/2 of surface Hf bonded to 6 O, and to N of the species; its sort is unchecked against measurements", "r²SCAN": 0.13, "HSE06": 0.13, "PBEsol": 0.12}, {"member": "MeNH2", "note": "4f7/2 of surface Hf bonded to 6 O, and to N of the species; its sort is unchecked against measurements", "r²SCAN": 0.08, "HSE06": 0.09, "PBEsol": 0.08}, {"member": "HNMe2", "note": "4f7/2 of surface Hf bonded to 6 O, and to N of the species; its sort is unchecked against measurements", "r²SCAN": 0.13, "HSE06": 0.15, "PBEsol": 0.12}, {"member": "NMe3", "note": "4f7/2 of surface Hf bonded to 6 O, and to N of the species; its sort is unchecked against measurements", "r²SCAN": -0.14, "HSE06": -0.13, "PBEsol": -0.13}], "agreement": {"margin": 0.1, "all methods": {"on_each_member's_sign": {"agree": 3, "disagree": 0, "too_close_to_tell": 1}, "on_each_pair's_order": {"agree": 3, "disagree": 0, "too_close_to_tell": 3}}, "HSE06 against r²SCAN": {"on_each_member's_sign": {"agree": 3, "disagree": 0, "too_close_to_tell": 1}, "on_each_pair's_order": {"agree": 3, "disagree": 0, "too_close_to_tell": 3}, "mean_difference": 0.01, "mean_absolute_difference_as_percent_of_the_mean_size": 8.3, "mean_absolute_difference_in_changes_between_members_as_percent_of_their_mean_size": 7.0}, "PBEsol against r²SCAN": {"on_each_member's_sign": {"agree": 3, "disagree": 0, "too_close_to_tell": 1}, "on_each_pair's_order": {"agree": 3, "disagree": 0, "too_close_to_tell": 3}, "mean_difference": -0.0025, "mean_absolute_difference_as_percent_of_the_mean_size": 6.3, "mean_absolute_difference_in_changes_between_members_as_percent_of_their_mean_size": 8.1}}}, {"quantity": "C 1s binding energy from the clean face's vacuum level, in eV", "methods_and_checks": ["Plane-wave PAW DFT in VASP 6.6.1, as the difference of total energies with and without a core hole, corrected on a surface for the hole's periodic images. Each functional takes the same structure, which r²SCAN+rVV10 in our DFT code relaxed, mostly from a learned potential's proposal. Each element's binding energies are tied to one measured line, so the functionals' agreement on their size shows little, and it's their changes between members that test them. The runs have a frozen core, and on our test molecules r²SCAN's 2p shifts of Al, Si, P and S were on average 6 to 7% larger than all-electron PySCF's, by up to 0.6 eV, and some metals' were off by as large a share or more. A small shift whose initial- and final-state parts nearly cancel can be off by a larger one. A member with unlike atoms of an element gives the sort that its note names. Unless the quantity names an element, that atom can be of another element from one member to the next, as the one that binds comes first. Outside metals each face has its own zero, its vacuum level, so a change of binding energy between faces includes that of their potentials, and spectra wouldn't show it as it stands. Members can differ in their site and coverage, and their own records have the known errors."], "members": [{"member": "MeNH2", "note": "1s of C in MeNH2, bonded to 3 H and N; its sort is unchecked against measurements", "r²SCAN": 291.22, "HSE06": 291.27, "PBEsol": 291.15}, {"member": "HNMe2", "note": "1s of C in HNMe2, bonded to 3 H and N; its sort is unchecked against measurements", "r²SCAN": 290.61, "HSE06": 290.66, "PBEsol": 290.55}, {"member": "NMe3", "note": "1s of C in NMe3, bonded to 3 H and N; its sort is unchecked against measurements", "r²SCAN": 290.51, "HSE06": 290.56, "PBEsol": 290.43}], "agreement": {"margin": 0.1, "all methods": {"on_each_member's_sign": {"agree": 3, "disagree": 0}, "on_each_pair's_order": {"agree": 2, "disagree": 0, "too_close_to_tell": 1}}, "HSE06 against r²SCAN": {"on_each_member's_sign": {"agree": 3, "disagree": 0}, "on_each_pair's_order": {"agree": 2, "disagree": 0, "too_close_to_tell": 1}, "mean_difference": 0.05, "mean_absolute_difference_as_percent_of_the_mean_size": 0.0, "mean_absolute_difference_in_changes_between_members_as_percent_of_their_mean_size": 0.0}, "PBEsol against r²SCAN": {"on_each_member's_sign": {"agree": 3, "disagree": 0}, "on_each_pair's_order": {"agree": 2, "disagree": 0, "too_close_to_tell": 1}, "mean_difference": -0.07, "mean_absolute_difference_as_percent_of_the_mean_size": 0.0, "mean_absolute_difference_in_changes_between_members_as_percent_of_their_mean_size": 2.8}}}]}